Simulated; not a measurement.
{"formula": "C24H24BN", "space_group": "I-42m", "property": "refractive index and optical absorption", "method": {"name": "r²SCAN+rVV10 by independent particles, moved to HSE06's gap, without excitons, local fields, phonons or spin–orbit coupling", "program": "dft", "known_error": "In our tests on three crystals of molecules or rare-gas atoms the refractive index was 6 to 9% too high, partly because their relaxed cells are denser than the measured ones."}, "notes": ["The onsets rest on HSE06's gap, which is too narrow in such crystals, and leave out excitons, which lower a real edge and so take back much of that error, or reverse it. In our two tests, that gap lay 0.3 and 0.4 eV above the measured edge of absorption.", "Coordinates of k are in the reciprocal axes of the conventional cell.", "The remaining notes are on the crystal's structure and ground state.", "In a crystal of molecules, the gap in r²SCAN+rVV10 was typically 35 to 45% narrower than by G₀W₀ in our tests."], "values": {"refractive_index_at_long_wavelengths": 1.75, "electronic_permittivity": 3.06, "refractive_index_at_589_nm": 1.8, "refractive_index_at_589_nm_by_polarisation": {"across c": 1.83, "along c": 1.74}, "birefringence_at_long_wavelengths": 0.079, "birefringence_at_589_nm": 0.09, "abbe_number": 23, "onset_of_direct_absorption_at_1_per_μm_eV": 4.86, "onset_above_band_gap_eV": 0.06, "onset_of_direct_absorption_at_10_per_μm_eV": 4.88, "direct_absorption_at_589_nm_per_μm": 0, "efficiency_of_an_ideal_solar_cell_0.5_μm_thick_by_direct_absorption_percent": 0.0}, "structure": {"cell": {"a": 11.035, "c": 7.994}, "sites": [["C", "8i", 0.0824, 0.0824, 0.1265], ["C", "8i", 0.2104, 0.2104, 0.3808], ["C", "16j", 0.0398, 0.1925, 0.1925], ["C", "16j", 0.1021, 0.2557, 0.3166], ["H", "8i", 0.0533, 0.0533, 0.4255], ["H", "8i", 0.2422, 0.2422, 0.98], ["H", "16j", 0.0458, 0.2286, 0.8518], ["H", "16j", 0.065, 0.3397, 0.3654], ["B", "2a", 0, 0, 0], ["N", "2b", 0, 0, 0.5]], "relaxed_in": "r²SCAN+rVV10", "starting_structure": "a measured one from the Crystallography Open Database"}, "ground_state": {"method": "r²SCAN+rVV10", "program": "dft", "energy_above_hull_meV_per_atom": 188, "magnetic_order": "none"}, "notes_on_the_results": {"notes": ["Every transition is moved up by 0.77 eV, which makes the least direct gap 4.86 eV, as in HSE06. The band gap in HSE06 is 4.80 eV, and without phonons nothing is absorbed between the two.", "The transition across r²SCAN+rVV10's least direct gap, at a point near k = (0.03, 0, 0.46), is weak: its Kane energy 2|p|²/m is 0.67 eV, as a mean over polarisations (1.0 across c and 0.00 along c). That is summed over the 2 transitions within about 0.03 eV of the lowest. The first transition at that point whose mean Kane energy is 1 eV or more lies 0.51 eV higher. But absorption is strong just above that gap, so the transition across the least direct gap doesn't describe the edge.", "Up to 12 eV, the mean ε₂, smoothed by 0.1 eV, has peaks of 4.1 at 5.4 eV, 7.8 at 6.1 eV and 2.3 at 10.6 eV."]}, "run_times": {"this_property": ["HSE06 single point with band energies (50 atoms, 3×3×3 k-mesh, bands at 6 k-points): 40 s on 16 vCPUs (AMD EPYC).", "r²SCAN+rVV10 single point with independent-particle optics (50 atoms, 32 k-points, 16-point k-mesh for the optics, 183 bands, k·p interpolation between the k-points): 29 s on 16 vCPUs (AMD EPYC).", "r²SCAN+rVV10 single point with independent-particle optics (50 atoms, 32 k-points, 1 k-point for the optics, 75 empty bands): 20 s on 16 vCPUs (AMD EPYC).", "Together these used 24 vCPU-minutes."]}}